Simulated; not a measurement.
{"formula": "Na3LaU2N6", "space_group": "C2/m", "property": "spin–orbit splittings at the band edges", "method": {"name": "r²SCAN with spin–orbit coupling", "program": "dft", "known_error": "In our tests on 11 semiconductors with no atom heavier than tellurium, r²SCAN's split-off energies were typically 5% under the measured ones (in Carrier and Wei, arXiv:cond-mat/0403409), while its gaps are usually too narrow, and its spin splittings have had only one test against measurement (Sakano et al., arXiv:1205.3005)."}, "notes": ["The bands, and so the gap, were made self-consistent with spin–orbit coupling, with no atom moved.", "The crystal has an inversion, which with time reversal keeps every level twofold, so no band's spins are split.", "Coordinates of k are in the reciprocal axes of the conventional cell.", "The remaining notes are on the crystal's structure and ground state.", "In our tests against measurement, r²SCAN bound U₂N₃ too strongly, by 0.12 to 0.15 eV per atom, though it had UN's formation energy right.", "With spin–orbit coupling a gap in r²SCAN is usually too narrow, so it needn't be nearer the real one than the gap without."], "structure": {"cell": {"a": 15.347, "b": 3.588, "c": 6.962, "beta": 101.88}, "sites": [["Na", "2a", 0, 0, 0], ["Na", "4i", 0.3257, 0, 0.6605], ["La", "2c", 0, 0, 0.5], ["U", "4i", 0.331, 0, 0.1649], ["N", "4i", 0.1644, 0, 0.6401], ["N", "4i", 0.1898, 0, 0.057], ["N", "4i", 0.4648, 0, 0.2397]], "relaxed_in": "r²SCAN", "starting_structure": "a calculated one from the Alexandria database"}, "values": {"r²SCAN_gap_without_the_coupling_eV": 1.04, "r²SCAN_gap_with_the_coupling_eV": 0.82, "valence_top_at": "zone-boundary point k = (0, 0, 0.5)", "conduction_bottom_at": "zone-boundary point k = (0, 0, 0.5)", "valence_spin_splitting_meV": 0, "valence_spin_splitting_coefficient_α_eV_Å": 0, "conduction_spin_splitting_meV": 0, "conduction_spin_splitting_coefficient_α_eV_Å": 0}, "ground_state": {"method": "r²SCAN", "program": "dft", "energy_above_hull_meV_per_atom": 0, "magnetic_order": "none"}, "notes_on_the_results": {"notes": ["Without the coupling, neither edge is a threefold level that lies clear of the other bands, so no split-off energy is given.", "The remaining notes are on the crystal's structure and ground state.", "At its size, the gap in r²SCAN is typically 20 to 40% too narrow, by our tests, and can be under half the real one."]}, "run_times": {"this_property": ["r²SCAN+SOC single point with band energies (12 atoms, 60 k-points, with a search for the band edges over many further k-points): 17 s on 16 vCPUs (Intel Xeon)."]}}